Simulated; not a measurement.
{"formula": "Ba5Sr24", "space_group": "R3m", "property": "electric field gradients and quadrupole couplings", "method": {"name": "r²SCAN", "program": "dft", "known_error": "In our tests on 74 crystals, none a known magnet or with a U, 83 quadrupole couplings lay typically 10% from the measured ones, but small ones can be far off, and in four salts with nearly degenerate d orbitals Fe's Mössbauer splittings were mostly 1.6 to 3 times too large."}, "caution": "Some of these results are doubtful; see the notes after them.", "structure": {"cell": {"a": 21.422, "c": 13.155}, "sites": [["Ba", "3a", 0, 0, 0], ["Ba", "3a", 0, 0, 0.357], ["Ba", "9b", 0.1229, 0.8771, 0.874], ["Sr", "9b", 0.104, 0.896, 0.4885], ["Sr", "9b", 0.199, 0.801, 0.1156], ["Sr", "9b", 0.2055, 0.7945, 0.6006], ["Sr", "9b", 0.2694, 0.7306, 0.3563], ["Sr", "18c", 0.0019, 0.1903, 0.1826], ["Sr", "18c", 0.0465, 0.3608, 0.3593]], "relaxed_in": "r²SCAN", "starting_structure": "a calculated one from the Alexandria database"}, "values": {"sites": null}, "ground_state": {"method": "r²SCAN", "program": "dft", "energy_above_hull_meV_per_atom": 27, "magnetic_order": "ferrimagnetic", "kind_of_order_is_decided_in_this_method": false}, "notes_on_the_results": {"notes": ["The run for the nuclei lost most of the crystal's weak moments, so its values aren't those of the magnetic state.", "The gradients are for atoms at rest. Vzz is the tensor's principal value of largest size, in 10²¹ V/m², and η its asymmetry. C_Q is the size of eQVzz/h, for ¹³⁷Ba, which has spin 3/2 and Q = +236 mb (Stone, IAEA, INDC(NDS)-0833, 2021). A site's number counts its element's sites in the structure's order. None is given as a value, since a gradient at Ba didn't settle.", "At Ba1, Vzz = +0.75 along c and η = 0, so ¹³⁷Ba has C_Q = 4.25 MHz and its NQR line at 2.13 MHz. A coarser mesh of k-points changes it by 7%.", "The gradient at Ba2 didn't settle, since its Vzz of about −0.55 changes by 0.32 on a coarser mesh of k-points.", "The gradient at Ba3 didn't settle, since its Vzz of about +0.24 changes by 0.30 on a coarser mesh of k-points.", "Vzz at other sites: Sr1 +3.25, Sr2 +2.97, Sr3 +0.95, Sr4 +0.83, Sr5 +1.15, Sr6 +3.22.", "At another element's site that isn't called unsure, a coarser mesh of k-points may change the gradient by up to a quarter, or by 0.04 × 10²¹ V/m² where it is small.", "The remaining notes are on the crystal's structure and ground state.", "The crystal's relaxation began in space group I-43m with 29 atoms in the primitive cell, and didn't keep that symmetry.", "The magnetic order is undecided, since a rougher run with opposed spins, which are slight within the atomic spheres, ended near or below parallel spins and wasn't followed up. DFT often gives a metal weak moments that the real one lacks, so this one's may not be real."]}, "run_times": {"this_property": ["r²SCAN single point with electric field gradients, 2 runs (29 atoms, spin-polarised): 13 min (32 k-points) and 17 min (4×4×4 k-mesh) on 16 vCPUs (Intel Xeon)."]}}